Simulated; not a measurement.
{"formula": "KNaFe2I8", "space_group": "C2/m", "property": "electric field gradients and quadrupole couplings", "method": {"name": "r²SCAN+U+rVV10 (U = 2.5 eV on Fe)", "program": "dft", "known_error": "In our tests on 74 crystals, none a known magnet or with a U, 83 quadrupole couplings lay typically 10% from the measured ones, but small ones can be far off, and in four salts with nearly degenerate d orbitals Fe's Mössbauer splittings were mostly 1.6 to 3 times too large."}, "notes": ["The gradients are for atoms at rest. Vzz is the tensor's principal value of largest size. A coupling is the size of eQVzz/h, for the isotope's tabulated quadrupole moment Q (Stone, IAEA, INDC(NDS)-0833, 2021). A site's number counts its element's sites in the structure's order.", "Spin–orbit coupling is left out, which can move the gradients at and beside I. In our tests it moved some heavy elements' by next to nothing, and Bi's in Bi₂Se₃ by over half.", "The gradients are those of the magnetic state, whose order, uneven filling of the orbitals or slight distortion can give a site a gradient or an asymmetry that the structure's symmetry forbids. Where it makes a site's atoms differ, the largest is given. An NQR line leaves out the hyperfine field of that order, which would split it.", "The remaining notes are on the crystal's structure and ground state.", "In our tests on five chlorides and bromides, the gap in r²SCAN with a U was up to 1.5 eV too narrow.", "With spin–orbit coupling a gap in r²SCAN+U+rVV10 is usually too narrow, so it needn't be nearer the real one than the gap without.", "r²SCAN+U+rVV10 can choose the wrong magnetic order, or give one to a crystal that really has none."], "caution": "Some of these results are doubtful; see the notes after them.", "values": {"sites": {"K": {"Vzz_1e21_V_per_m2": -1.0, "asymmetry": 0.95, "isotope": "39K", "quadrupole_coupling_size_MHz": 1.45, "highest_NQR_line_MHz": 0.828}, "Na": {"Vzz_1e21_V_per_m2": -0.132, "asymmetry": 0.91, "isotope": "23Na", "quadrupole_coupling_size_MHz": 0.333, "highest_NQR_line_MHz": 0.188}, "Fe": {"Vzz_1e21_V_per_m2": -1.72, "asymmetry": 0.02}, "I1": {"Vzz_1e21_V_per_m2": 32.2, "asymmetry": 0.17, "Vzz_axis": "towards a neighbouring Fe", "isotope": "127I", "quadrupole_coupling_size_MHz": 536, "highest_NQR_line_MHz": 160}, "I2": {"Vzz_1e21_V_per_m2": 32.3, "asymmetry": 0.07, "Vzz_axis": "towards a neighbouring Fe", "isotope": "127I", "quadrupole_coupling_size_MHz": 537, "highest_NQR_line_MHz": 161}, "I3": {"Vzz_1e21_V_per_m2": 33.3, "asymmetry": 0.09, "Vzz_axis": "towards a neighbouring Fe", "isotope": "127I", "quadrupole_coupling_size_MHz": 554, "highest_NQR_line_MHz": 166}}}, "structure": {"cell": {"a": 11.909, "b": 8.45, "c": 10.127, "beta": 95.63}, "sites": [["K", "2a", 0, 0, 0], ["Na", "2c", 0, 0, 0.5], ["Fe", "4i", 0.3893, 0, 0.7285], ["I", "4i", 0.2631, 0, 0.5116], ["I", "4i", 0.2944, 0, 0.9428], ["I", "8j", 0.0208, 0.2563, 0.7306]], "relaxed_in": "r²SCAN+U+rVV10 (U = 2.5 eV on Fe)", "starting_structure": "a calculated one from the Alexandria database"}, "ground_state": {"method": "r²SCAN+U+rVV10", "program": "dft", "energy_above_hull_meV_per_atom": 85, "magnetic_order": "antiferromagnetic"}, "notes_on_the_results": {"notes": ["By Löwdin's projections, I1's p orbital along the axis of Vzz holds 1.67 electrons, and the two across it 1.88 each on average; I2's p orbital along the axis of Vzz holds 1.68 electrons, and the two across it 1.89 each on average; I3's p orbital along the axis of Vzz holds 1.69 electrons, and the two across it 1.91 each on average. These counts move charge from anions to cations, so they compare only between sites with like neighbours, and to about 0.03 electron. In our tests such counts followed large changes of a gradient, but not always those of about 10%.", "Where the asymmetry is near 1, Vzz's sign and axis say little.", "The remaining notes are on the crystal's structure and ground state.", "The crystal's relaxation began in space group P-3m1 with 12 atoms in the primitive cell, and didn't keep that symmetry."]}, "run_times": {"this_property": ["r²SCAN+U+rVV10 single point with electric field gradients (24 atoms, 72 k-points, spin-polarised): 6.9 min on 16 vCPUs (Intel Xeon).", "r²SCAN+U+rVV10 single point (24 atoms, 72 k-points, spin-polarised): 17 min on 16 vCPUs (Intel Xeon).", "Together these used 6.3 vCPU-hours."]}}